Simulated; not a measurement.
{"formula": "LiAgHgBr4", "space_group": "Imma", "property": "band gap", "method": {"name": "HSE06, without phonons or spin–orbit coupling, but for the values that name the coupling", "program": "dft", "known_error": "In our tests on 80 compounds of Cu or Ag, HSE06 missed the measured gap by 0.35 eV on average, and was usually too narrow."}, "notes": ["The change that spin–orbit coupling makes to the gap is from HSE06 made self-consistent with it.", "Coordinates of k are in the reciprocal axes of the conventional cell."], "structure": {"cell": {"a": 8.048, "b": 8.205, "c": 11.514}, "sites": [["Li", "4a", 0, 0, 0], ["Ag", "4c", 0.25, 0.25, 0.25], ["Hg", "4e", 0, 0.25, 0.6276], ["Br", "8h", 0, 0.0106, 0.2364], ["Br", "8i", 0.23, 0.25, 0.0037]], "relaxed_in": "r²SCAN+rVV10", "starting_structure": "a calculated one from the Alexandria database"}, "values": {"band_gap_eV": 1.93, "gap_type": "direct", "valence_top_at": "Γ", "conduction_bottom_at": "Γ", "least_direct_gap_eV": 1.93, "band_gap_with_spin_orbit_eV": 1.89, "least_direct_gap_with_spin_orbit_eV": 1.89}, "ground_state": {"method": "r²SCAN+rVV10", "program": "dft", "energy_above_hull_meV_per_atom": 29, "band_gap_eV": 1.11, "band_gap_with_spin_orbit_eV": 1.09, "magnetic_order": "none"}, "notes_on_the_results": {"notes": ["The valence bands are as high at the zone-boundary point k = (0, 0, 1), to within 0.01 eV."]}, "run_times": {"this_property": ["HSE06 single point with band energies (14 atoms, 48 k-points, bands at 3 k-points): 31 s on 16 vCPUs (Intel Xeon).", "HSE06 single point (14 atoms, 2×2×2 k-mesh): 17 s on 16 vCPUs (Intel Xeon).", "HSE06+SOC single point (14 atoms, 2×2×2 k-mesh): 43 s on 16 vCPUs (Intel Xeon).", "Together these used 24 vCPU-minutes."]}}